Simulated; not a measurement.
{"property": "core-level binding energies and their shifts (XPS)", "molecule": "BiCl3", "molecule_name": "bismuth trichloride", "structure_from": "One conformer of a single free molecule, which r²SCAN+rVV10 in our DFT code relaxed from the learned potential OrbMol's. Some such vapours are largely dimers, and some of these compounds may never have been made.", "series": ["Core levels of compounds of Bi, as free molecules, changing the ligands", "Core levels of the compounds MCl3, as free molecules, changing the central atom M"], "definition": "A binding energy is the energy that takes one electron out of that atom's core shell, with the other electrons relaxed and the nuclei held, as in the main line of an X-ray photoelectron spectrum (XPS). It counts from the vacuum level. A shift is this line less the other, so that a positive one is a higher binding energy. Its initial-state part is the change in the depth of the shell's Kohn–Sham level without a hole, and its final-state part is the rest, which is negative where the hole is better screened. Satellites, multiplets and vibrations are left out.", "method": "Plane-wave PAW DFT in VASP 6.6.1, in r²SCAN, HSE06, RPBE and PBEsol, all on that one structure, with a cutoff of 450 eV, real-space projectors, Gaussian smearing of 0.05 eV and a cube 14 Å wide, with the Coulomb kernel cut off. The PAW files are Bi_d and Cl_GW. Each energy is the difference of two self-consistent total energies, with and without the hole (ΔSCF). The hole is spherical and has no spin, and the rest of the core is frozen. The runs have no spin. The electron leaves the molecule. With a hole the bands' fillings are held, with few or no empty bands, so VASP's warnings of too few bands and of their order are expected. The energy is minimised until a step gains under 3 meV, or for at most 40 steps (twice, if those still gain over 30), in PBEsol from the ground state's orbitals, and then in each other functional from the last one's. That aims at the state which grows out of the ground state, though where the hole pulls an empty level down, electrons can drift into it. Charges are Bader's, from critic2, and count the hole's own. They're only a rough guide to a shift, since a hole makes its atom's basin swell, and the border between two atoms of one element moves easily.", "scale": "The calculation gives only differences, so each functional is made to match one measured line of each element, which no shift depends on: Bi 4f7/2 at 157 eV from the Fermi level in bismuth (as given by the X-Ray Data Booklet), with HSE06 made to match r²SCAN on BiMe3 gas instead; Cl 2p3/2 at 207.39 eV in HCl gas (as given by Beach, 1985). ", "known_errors": "Our lab check was on free molecules. r²SCAN missed 90 measured shifts between two gases or two atoms of one by 0.14 eV on average, or 7% of their mean size (HSE06 by 0.16 eV, RPBE by 0.21 eV and PBEsol by 0.17 eV), and by 0.8 at most, and had the right sign in 86 of the 86 of 0.2 eV or more. That met our own marks. It didn't cover all of this molecule's elements. The scale of Bi is set in a metallic crystal, and carries over to other materials less well. On such scales r²SCAN's binding energies of gases were off from measurements by -0.1 to +0.1 eV for Sn, -1.2 to -0.3 eV for Ti, -1.1 to -0.3 eV for Cr, +0.3 to +0.4 eV for Fe and +0.2 to +0.9 eV for Co (at most 0.3%), and no other element was tested. A distance between such a line and another element's has that error too, and shifts between like compounds should be surer. On the molecules by which we chose the PAW files, r²SCAN's shifts differed on average from those of all-electron PySCF, whose whole core relaxes, by 0.07 eV for Bi (2%; 3 molecules; 0.15 eV in the final-state part alone) and 0.09 eV for Cl (3%; 7 molecules; 0.03 eV in the final-state part alone). A line also depends on its structure: bonds 0.02 Å shorter moved one molecule's Hf 4f by 0.22 eV.", "second_code": "PySCF repeated the shifts on the same structures, also with a spherical hole that has no spin, but always in the line's own shell, and with the whole core relaxed. Its r²SCAN has all electrons, scalar relativity (X2C), and Dyall's triple-zeta basis, with its core functions on the hole's atom. That missed 84 of our check's measured shifts by 0.14 eV on average, or 7%, where VASP's r²SCAN missed them by 0.13.", "lines": [{"line": "Bi 4f7/2", "atom": "Bi1", "which_is": "Bi bonded to 3 Cl", "atoms_like_it_with_itself": 1, "bond_lengths_ang": {"Cl": [2.43, 2.43, 2.44]}, "binding_energy_eV": {"r²SCAN": 166.71, "HSE06": 166.8, "RPBE": 166.5, "PBEsol": 166.58}, "shifts": [{"from": "free BiMe3's Bi bonded to 3 C", "eV": {"r²SCAN": 3.31, "HSE06": 3.4, "RPBE": 3.15, "PBEsol": 3.15}, "initial-state_part_in_r²SCAN_eV": 3.16, "final-state_part_in_r²SCAN_eV": 0.15}], "that_shift_in_PySCF": {"eV": {"r²SCAN": 3.29}}, "in_r²SCAN": {"bader_charge_without_and_with_the_hole_e": [1.55, 1.83]}}, {"line": "Cl 2p3/2", "atom": "Cl2", "which_is": "Cl bonded to Bi", "atoms_like_it_with_itself": 3, "bond_lengths_ang": {"Bi": [2.43]}, "binding_energy_eV": {"r²SCAN": 205.37, "HSE06": 205.37, "RPBE": 205.3, "PBEsol": 205.42}, "shifts": [{"from": "free HCl's Cl bonded to H", "eV": {"r²SCAN": -2.02, "HSE06": -2.02, "RPBE": -2.09, "PBEsol": -1.97}, "initial-state_part_in_r²SCAN_eV": -0.3, "final-state_part_in_r²SCAN_eV": -1.72}], "that_shift_in_PySCF": {"eV": {"r²SCAN": -1.97}}, "in_r²SCAN": {"bader_charge_without_and_with_the_hole_e": [-0.52, 0.12]}}], "agreement_of_the_functionals": {"shifts_whose_sign_they_agree_on": 2, "shifts_whose_sign_they_disagree_on": 0, "their_mean_span": "0.19 eV, or 7% of the shifts' mean size"}, "structure": {"about": "In Å. The atoms with lines are numbered.", "atoms": ["Bi1 0.00 0.00 0.00", "Cl2 1.07 2.17 0.30", "Cl 1.99 -1.27 -0.58", "Cl -0.14 -0.65 2.34"]}, "run_times": ["a molecule's ground state and core hole in PySCF, in r²SCAN, 2 runs (4 atoms): 61 to 67 s each on 16 vCPUs (Intel Xeon)."]}